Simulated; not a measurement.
{"formula": "GeAsTe2", "space_group": "Pmmm", "property": "plasma frequency and Fermi velocity", "method": {"name": "r²SCAN+rVV10", "program": "The DFT code and BoltzTraP2 26.3.1", "known_error": "In our tests on 28 metals, its plasma frequencies missed the measured ones by 13% in the median and were mostly too high, most of all in the magnets Fe and FeSn, at 1.7 and 2.6 times the measured."}, "notes": ["BoltzTraP2 interpolated the bands from 5888 irreducible k-points. The sums over the Fermi surface are at 300 K, without spin–orbit coupling. The plasma frequency is Drude's, unscreened. All electrons are taken to have one mean free path λ, which isn't calculated. Correlations that make electrons heavier are left out."], "values": {"plasma_frequency_eV": 7.87, "rms_fermi_velocity_1e5_m_per_s": 11.0, "resistivity_times_mean_free_path_1e-16_ohm_m2": 9.51, "lowest_plasma_frequency_eV": 7.72, "highest_plasma_frequency_eV": 7.94, "resistivity_times_mean_free_path_along_best_axis_1e-16_ohm_m2": 9.11, "resistivity_times_mean_free_path_along_worst_axis_1e-16_ohm_m2": 9.98}, "structure": {"cell": {"a": 4.137, "b": 4.186, "c": 5.913}, "sites": [["Ge", "1a", 0, 0, 0], ["As", "1h", 0.5, 0.5, 0.5], ["Te", "1c", 0, 0, 0.5], ["Te", "1f", 0.5, 0.5, 0]], "relaxed_in": "r²SCAN+rVV10", "starting_structure": "a calculated one from the Alexandria database"}, "ground_state": {"method": "r²SCAN+rVV10", "program": "dft", "energy_above_hull_meV_per_atom": 109, "magnetic_order": "none"}, "notes_on_the_results": {"notes": ["The plasma frequency is 7.94 eV along b, 7.94 along c and 7.72 along a, with a root mean square of 7.87. On their own k-mesh, these sums have 0.50 states per eV and atom at the Fermi level.", "The resistivity times λ is 9.11 × 10⁻¹⁶ Ω m² along b, 9.48 along a and 9.98 along c, with a harmonic mean of 9.51.", "The remaining notes are on the crystal's structure and ground state.", "The crystal's structure is within 0.1 Å of space group P4/mmm.", "The crystal's relaxation began in space group Pmm2 with 4 atoms in the primitive cell, and ended within 0.03 Å of the higher symmetry of space group Pmmm."]}, "run_times": {"this_property": ["r²SCAN+rVV10 single point with band energies (4 atoms, 420 k-points, bands at 140 k-points): 18 s on 4 vCPUs (AMD EPYC).", "r²SCAN+rVV10 single point with band energies, 9 runs (4 atoms, 420 k-points): from 9 s (bands at 324 k-points) to 36 s (bands at 2,944 k-points) on 16 vCPUs (AMD EPYC), summing to 2.9 min.", "BoltzTraP2, band interpolation and Boltzmann transport, 4 runs (4 atoms): from 8 s (5 bands, 324 irreducible k-points) to 27 s (5 bands, 2,244 irreducible k-points) on 4 vCPUs (AMD EPYC), summing to 55 s.", "BoltzTraP2, band interpolation and Boltzmann transport (4 atoms, 6 bands, 5,888 irreducible k-points): 2.1 min on 32 vCPUs (AMD EPYC).", "Together these used 2.0 vCPU-hours."]}}